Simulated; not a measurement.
{"formula": "La2TeF4", "space_group": "R-3m", "property": "elastic stiffness", "method": {"name": "r²SCAN, from the stresses under strains of about 1% with the atoms relaxed, at 0 K", "program": "dft", "known_error": "In our tests of r²SCAN on semiconductors and insulators without moments, the bulk modulus was typically 6% from the measured one (167 crystals), and the shear modulus 4%, mostly too high (57)."}, "notes": ["The constants are the independent ones, in Voigt's notation, with x along a and y in the plane of a and b.", "The first three moduli are a polycrystal's, as Hill's means of Reuss's and Voigt's bounds, and they give the sound speeds and the Debye temperature. The hydrostatic bulk modulus is a single crystal's, in the limit of zero pressure. The minimum conductivity is Cahill's estimate of what vibrations alone would carry in the same solid fully disordered, at high temperature, and isn't the crystal's.", "An elastically stable crystal can still have unstable vibrations.", "The values leave out spin–orbit coupling.", "The remaining notes are on the crystal's structure and ground state.", "The gap of a halide in r²SCAN is typically 25 to 35% too narrow, by our tests.", "With spin–orbit coupling a gap in r²SCAN is usually too narrow, so it needn't be nearer the real one than the gap without."], "values": {"bulk_modulus_GPa": 91.0, "shear_modulus_GPa": 42.3, "young_modulus_GPa": 110, "poisson_ratio": 0.3, "elastically_stable": true, "elastic_constants_GPa": {"C11": 168, "C12": 80.0, "C13": 42.3, "C33": 159, "C44": 34.5, "C14": 9.9}, "density_g_per_cm3": 6.31, "hydrostatic_bulk_modulus_GPa": 90.4, "bulk_modulus_bounds_GPa": [90.4, 91.7], "shear_modulus_bounds_GPa": [39.8, 44.7], "universal_anisotropy_index": 0.63, "bulk_over_shear_modulus": 2.15, "young_moduli_along_x_y_z_GPa": [121, 121, 144], "linear_compressibilities_along_x_y_z_per_TPa": [3.25, 3.25, 4.56], "longitudinal_sound_speed_km_per_s": 4.83, "transverse_sound_speed_km_per_s": 2.59, "mean_sound_speed_km_per_s": 2.89, "debye_temperature_K": 328, "minimum_lattice_thermal_conductivity_W_per_m_K": 0.81}, "structure": {"cell": {"a": 4.229, "c": 24.536}, "sites": [["La", "6c", 0, 0, 0.2384], ["Te", "3a", 0, 0, 0], ["F", "6c", 0, 0, 0.1396], ["F", "6c", 0, 0, 0.4356]], "relaxed_in": "r²SCAN", "starting_structure": "a calculated one from the Alexandria database"}, "ground_state": {"method": "r²SCAN", "program": "dft", "energy_above_hull_meV_per_atom": 0, "magnetic_order": "none"}, "run_times": {"this_property": ["r²SCAN relaxation in a fixed cell for the elastic constants, 4 runs (7 atoms, 196 k-points): from 8 s (3 steps) to 12 s (4 steps) on 16 vCPUs (AMD EPYC), summing to 40 s."]}}